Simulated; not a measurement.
{"formula": "Tl3AsBr6", "space_group": "P2_1/c", "property": "orbital make-up of the electronic states", "method": {"name": "r²SCAN+rVV10, with Löwdin's projections of the states", "program": "our DFT code", "known_error": "In our tests on 61 crystals, our DFT code and VASP agreed within 0.05 eV on a centre and 1 point on a share nine times in ten, but another choice of orbitals often changes a share by 10 to 60% of itself, and typically moves a centre by 0.1 eV, or by 0.3 for an early metal's d and 0.7 for a metal's p."}, "notes": ["Our DFT code projects the states on free atoms' orbitals, made orthogonal by Löwdin's method, and our own script averages over energy, so counts and shares are approximate.", "A shell's centre is the mean energy of the middle 80% of its filled states, over all its element's atoms, and its marks are the means around their 10% and 90% points. Its count includes its share of the bonds, so a formally empty shell has one too.", "Energies are from the valence-band top, and states are counted down to −17 eV. A shell may have gaps between its marks, so its centre is a mean and needn't be a level. Weight in a distant band can pull a mark far out, and the centre too.", "The shares of the highest filled and the lowest empty state are means over any states that are degenerate with them. Those within 0.3 eV can differ, since a flatter band nearby can outweigh that state.", "The rest of the states lies in shells that aren't named, such as most elements' outer s, or in no orbital, as between the atoms.", "These states are calculated without spin–orbit coupling, which would split Br 4p and Tl 6p.", "The remaining notes are on the crystal's structure and ground state.", "Without spin–orbit coupling, the gap in r²SCAN+rVV10 of a halide of Tl or Pb is typically about 10% too narrow.", "With spin–orbit coupling a gap in r²SCAN+rVV10 is usually too narrow, so it needn't be nearer the real one than the gap without."], "values": {"filled_shells": {"Tl 6s": {"electrons_per_atom": 1.9, "centre_eV": -4.02, "lower_mark_eV": -5.5, "upper_mark_eV": -0.9}, "Tl 6p": {"electrons_per_atom": 0.8, "centre_eV": null, "lower_mark_eV": null, "upper_mark_eV": -1.7}, "As 4s": {"electrons_per_atom": 2.0, "centre_eV": -10.05, "lower_mark_eV": -14.7, "upper_mark_eV": -1.3}, "As 4p": {"electrons_per_atom": 2.4, "centre_eV": null, "lower_mark_eV": null, "upper_mark_eV": -3.4}, "Br 4p": {"electrons_per_atom": 5.3, "centre_eV": -2.29, "lower_mark_eV": -4.7, "upper_mark_eV": -1.1}}, "shares_within_0.3_eV_of_the_valence_band_top_percent": {"Br 4p": 67, "Tl 6s": 19, "As 4s": 10, "Tl 6p": 2, "As 4p": 1, "the rest": 1}, "shares_within_0.3_eV_of_the_conduction_band_bottom_percent": {"As 4p": 40, "Tl 6p": 31, "Br 4p": 19, "Tl 6s": 2, "the rest": 9}, "shares_of_the_highest_filled_state_percent": {"Br 4p": 68, "Tl 6s": 21, "As 4s": 10}, "shares_of_the_lowest_empty_state_percent": {"Tl 6p": 39, "As 4p": 35, "Br 4p": 13, "Tl 6s": 1, "the rest": 12}}, "structure": {"cell": {"a": 7.141, "b": 8.446, "c": 12.537, "beta": 120.37}, "sites": [["Tl", "2a", 0, 0, 0], ["Tl", "4e", 0.1949, 0.0963, 0.7514], ["As", "2d", 0.5, 0, 0.5], ["Br", "4e", 0.1438, 0.1545, 0.4571], ["Br", "4e", 0.293, 0.7231, 0.433], ["Br", "4e", 0.4068, 0.0529, 0.2698]], "relaxed_in": "r²SCAN+rVV10", "starting_structure": "a calculated one from the Alexandria database"}, "ground_state": {"method": "r²SCAN+rVV10", "program": "our DFT code", "energy_above_hull_meV_per_atom": 26, "magnetic_order": "none"}, "notes_on_the_results": {"notes": ["Part of Tl 6p lies far down, among the s bands, which pull its lower mark down to −14.9 eV, and can pull its centre too, which comes out at −4.85 eV, so neither is given as a value.", "Part of As 4p lies far down, among the s bands, which pull its lower mark down to −12.2 eV, and can pull its centre too, which comes out at −4.96 eV, so neither is given as a value.", "The remaining notes are on the crystal's structure and ground state.", "The crystal lies 26 meV per atom above another structure of this formula, one built by analogy with a form of Tl₃BiCl₆, in space group P4_2/m."]}, "run_times": {"this_property": ["Our DFT code, r²SCAN+rVV10 single point with density of states (20 atoms, 36 k-points, 280-point k-mesh for the density of states): 30 s on 16 vCPUs (AMD EPYC)."]}}